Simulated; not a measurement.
{"material": "amorphous Al₆₅Si₁₉La₁₆ oxide", "nominal_atomic_percent": {"Al": 25.05, "La": 6.17, "O": 61.46, "Si": 7.32}, "how_its_cells_were_made": "The learned potential PET-MAD-S 1.6 cooled 6 melts of about 97 atoms (starting temperature 3100 to 4000 K) at 69 to 88 K/ps, with its pressure corrected to DFT's, to 45% of their starting temperature, and then to 300 K in a few ps. VASP, in r²SCAN+rVV10 without spin, then relaxed each glass's atoms and volume at 0 K. Springs kept the hot anions from pairing. So fast a quench leaves more disorder than a real glass has, and the composition may really crystallise or unmix.", "cell": "Number 3 of 6. One cell's values scatter about the glass's.", "atoms_in_the_cell": {"Al": 24, "La": 6, "O": 59, "Si": 7}, "structure": {"method": "A learned potential's quench, last relaxed in r²SCAN+rVV10 by our DFT code.", "cubic_cell_side_angstrom": 10.514, "positions_angstrom": {"Al": [[0.74, 1.67, 3.2], [2.8, 2.78, 4.41], [6.22, 5.12, 7.33], [10.37, 9.34, 9.67], [1.85, 5.73, 10.06], [8.4, 10.38, 4.38], [3.98, 1.78, 9.1], [2.51, 0.03, 0.02], [2.36, 2.82, 1.02], [3.47, 6.5, 7.44], [6.51, 2.22, 7.99], [7.05, 7.41, 6.32], [10.21, 6.47, 6.01], [7.24, 1.1, 0.37], [2.17, 5.26, 5.12], [9.25, 8.81, 6.79], [2.79, 9.48, 8.05], [8.19, 2.58, 5.24], [8.65, 2.84, 2.4], [9.05, 4.04, 8.01], [9.7, 6.54, 9.0], [3.06, 3.93, 7.66], [4.14, 5.27, 2.67], [5.18, 1.33, 5.94]], "La": [[10.44, 5.63, 2.29], [0.63, 1.54, 6.99], [1.91, 8.83, 4.79], [6.83, 7.97, 2.35], [4.71, 0.71, 2.42], [5.98, 8.99, 8.89]], "O": [[6.86, 5.42, 5.69], [7.72, 3.69, 3.91], [9.45, 10.3, 5.81], [8.23, 6.23, 3.46], [2.9, 6.68, 5.79], [9.88, 0.45, 9.14], [2.95, 4.53, 3.73], [1.73, 4.4, 0.69], [10.38, 3.09, 2.69], [2.48, 2.56, 8.55], [8.56, 4.33, 1.36], [10.04, 9.27, 0.82], [2.43, 3.75, 6.03], [5.78, 5.42, 3.24], [4.21, 3.92, 1.46], [8.81, 9.24, 3.12], [9.33, 3.08, 6.46], [2.31, 5.43, 8.36], [8.51, 5.28, 9.39], [6.45, 2.46, 1.31], [5.01, 10.13, 6.3], [0.52, 5.62, 4.74], [2.1, 10.25, 6.68], [2.43, 2.14, 2.67], [3.83, 8.09, 7.96], [3.16, 9.4, 1.22], [5.93, 7.84, 5.02], [5.27, 7.98, 0.53], [8.88, 1.68, 0.8], [3.68, 6.93, 2.38], [4.36, 1.96, 4.56], [9.49, 8.26, 8.6], [3.49, 1.54, 0.39], [6.92, 1.0, 9.17], [0.61, 10.45, 2.98], [1.58, 9.52, 9.39], [0.56, 7.88, 2.91], [7.44, 9.02, 7.09], [0.45, 8.03, 6.41], [3.83, 10.51, 9.09], [5.16, 3.03, 9.62], [4.18, 9.45, 3.91], [2.93, 7.02, 10.42], [1.05, 1.52, 0.36], [9.96, 2.97, 9.13], [6.28, 5.02, 0.31], [4.79, 2.06, 7.48], [8.71, 7.33, 5.85], [9.97, 5.55, 7.51], [6.89, 1.83, 6.17], [1.33, 1.82, 4.83], [8.14, 6.9, 0.8], [4.5, 4.97, 7.38], [6.52, 10.27, 1.17], [6.6, 10.22, 4.21], [7.22, 3.81, 7.92], [6.43, 6.76, 7.85], [0.29, 6.45, 10.3], [8.65, 1.52, 3.82]], "Si": [[3.72, 7.83, 1.0], [5.53, 3.61, 0.56], [5.41, 9.35, 4.95], [7.14, 5.23, 4.08], [7.85, 5.38, 0.36], [10.09, 1.72, 10.15], [10.28, 9.19, 2.39]]}}, "density": {"method": "The volume that VASP's r²SCAN+rVV10 gave after the learned potential's quench.", "known_error": "It was 4% from the measured density (root mean square) in 45 oxide glasses and dense films.", "g_per_cm3": 3.75}, "thermal_conductivity": {"method": "Calculated by the harmonic theory of Allen and Feldman, in r²SCAN+rVV10 without spin, by our plane-wave PAW DFT code. That relaxed the cell's atoms again at its volume, to 0.003 eV/Å, and found its force constants by perturbation theory, at 500 eV and Γ. They were interpolated to 4×4×4 wavevectors, with the long-ranged forces of the Born charges. A mode's diffusivity sums its couplings to the others by the heat flux, and we gave that sum's delta function a Gaussian's standard deviation of 1.5 meV, which is four spacings of the lower half of the modes. The modes have Bose–Einstein statistics, and the structure is frozen at every temperature. Anharmonicity, the long free paths of sound waves, any electrons' heat and a film's interfaces are left out.", "known_error": "It usually reads low, and it failed its check on films. For about 55 bulk oxide glasses at room temperature, it gave a median 0.8 of the measured value, and 0.65 to 1.1 for eight in ten. About a quarter of those were measured as diffusivities, which we multiplied by our own heat capacities. For 19 oxide and nitride films the median was 0.8 too, but that range was 0.5 to 1.6, and it predicted the changes between one laboratory's films no better than assuming none. In–Zn and In–Ga–Zn oxides read 0.45 to 0.75, and no oxide of Hf or Zr could be checked. Other temperatures are nearly unchecked, and the cold values can be much lower still, as Si₃N₄'s was at 100 K.", "at_300_k_w_per_m_k": 1.0, "along_x_y_and_z_at_300_k_w_per_m_k": [0.972, 1.04, 0.992], "by_temperature_w_per_m_k": {"100 K": 0.448, "150 K": 0.654, "200 K": 0.807, "250 K": 0.918, "300 K": 1.0, "400 K": 1.11, "500 K": 1.17, "600 K": 1.21}}, "dielectric_response": {"method": "Perturbation theory in r²SCAN+rVV10 by our DFT code, on a shifted 2×2×2 mesh, with the ions' part from the harmonic modes at Γ. One soft mode can dominate that part in a cell.", "known_error": "These weren't themselves checked against measurements. In 356 oxide cells both constants were a median 2% above those of a method in VASP, whose static constant erred by about 25% against measured oxides. That one was 1.6 to 1.8 times too high for five of nine films with much La or Zr, and only 0.4 to 0.6 of the four highest measured constants, those of Nb₂O₅, SrTa₂O₆, LaLuO₃ and a bismuth borate.", "electronic_dielectric_constant": 2.98, "static_dielectric_constant": 11.3, "mean_born_charges_e": {"Al": 2.75, "La": 3.98, "O": -1.9, "Si": 3.14}}, "run_times": ["r²SCAN+rVV10 relaxation, perturbation theory with a field and Allen–Feldman sums in our DFT code (96 atoms): 352 s on 16 vCPUs (AMD EPYC)."]}